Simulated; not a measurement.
{"formula": "Rb2SrGeBr6", "space_group": "P2_1/c", "property": "orbital make-up of the electronic states", "method": {"name": "r²SCAN+rVV10, with Löwdin's projections of the states", "program": "our DFT code", "known_error": "In our tests on 61 crystals, our DFT code and VASP agreed within 0.05 eV on a centre and 1 point on a share nine times in ten, but another choice of orbitals often changes a share by 10 to 60% of itself, and typically moves a centre by 0.1 eV, or by 0.3 for an early metal's d and 0.7 for a metal's p."}, "notes": ["Our DFT code projects the states on free atoms' orbitals, made orthogonal by Löwdin's method, and our own script averages over energy, so counts and shares are approximate.", "A shell's centre is the mean energy of the middle 80% of its filled states, over all its element's atoms, and its marks are the means around their 10% and 90% points. Its count includes its share of the bonds, so a formally empty shell has one too.", "Energies are from the valence-band top, and states are counted down to −17 eV. A shell may have gaps between its marks, so its centre is a mean and needn't be a level. Weight in a distant band can pull a mark far out, and the centre too.", "The shares of the highest filled and the lowest empty state are means over any states that are degenerate with them. Those within 0.3 eV can differ, since a flatter band nearby can outweigh that state.", "The rest of the states lies in shells that aren't named, such as most elements' outer s, or in no orbital, as between the atoms. Most metals' empty p shells aren't projected on, so their neighbours' counts and shares take in part of that weight.", "The empty d shell of Sr is projected on for the shares, and not for the counts.", "The d shell of Sr is wide enough to take in part of the neighbours' states, so its weight in the filled states can be too high.", "These states are calculated without spin–orbit coupling, which would split Br 4p and Rb 4p.", "The remaining notes are on the crystal's structure and ground state.", "The gap of a halide in r²SCAN+rVV10 is typically 25 to 35% too narrow, by our tests."], "structure": {"cell": {"a": 7.633, "b": 8.142, "c": 13.486, "beta": 123.92}, "sites": [["Rb", "4e", 0.2809, 0.0801, 0.7521], ["Sr", "2a", 0, 0, 0], ["Ge", "2d", 0.5, 0, 0.5], ["Br", "4e", 0.1655, 0.0169, 0.2602], ["Br", "4e", 0.2431, 0.6851, 0.0461], ["Br", "4e", 0.3691, 0.2043, 0.0474]], "relaxed_in": "r²SCAN+rVV10", "starting_structure": "a calculated one from the Alexandria database"}, "values": {"filled_shells": {"Rb 4p": {"electrons_per_atom": 6.0, "centre_eV": -9.63, "lower_mark_eV": -9.7, "upper_mark_eV": -9.6}, "Ge 4s": {"electrons_per_atom": 2.0, "centre_eV": -5.8, "lower_mark_eV": -8.4, "upper_mark_eV": -0.2}, "Ge 4p": {"electrons_per_atom": 1.6, "centre_eV": null, "lower_mark_eV": null, "upper_mark_eV": -2.8}, "Br 4p": {"electrons_per_atom": 5.6, "centre_eV": -1.68, "lower_mark_eV": -3.0, "upper_mark_eV": -0.9}}, "shares_within_0.3_eV_of_the_valence_band_top_percent": {"Br 4p": 71, "Ge 4s": 23, "Sr 4d": 3, "the rest": 3}, "shares_within_0.3_eV_of_the_conduction_band_bottom_percent": {"Ge 4p": 58, "Br 4p": 12, "Sr 4d": 11, "the rest": 19}, "shares_of_the_highest_filled_state_percent": {"Br 4p": 74, "Ge 4s": 24, "the rest": 2}, "shares_of_the_lowest_empty_state_percent": {"Ge 4p": 59, "Sr 4d": 9, "Br 4p": 9, "the rest": 23}}, "ground_state": {"method": "r²SCAN+rVV10", "program": "our DFT code", "energy_above_hull_meV_per_atom": 44, "magnetic_order": "none"}, "notes_on_the_results": {"notes": ["Part of Ge 4p lies far down, among the s bands, which pull its lower mark down to −13.9 eV, and can pull its centre too, which comes out at −4.16 eV, so neither is given as a value.", "The highest energy at which Rb 4p holds most of the states is −9.56 eV, and the next band begins 2.30 eV above that."]}, "run_times": {"this_property": ["Our DFT code, r²SCAN+rVV10 single point with density of states, 2 runs (20 atoms, 36 k-points, 280-point k-mesh for the density of states): 64 to 94 s each on 16 vCPUs (Intel Xeon).", "Of these, the runs added for the analysis of the shells (methods run: r²SCAN+rVV10) used 25 vCPU-minutes.", "Of these, the runs added for the analysis of the band edges (methods run: r²SCAN+rVV10) used 17 vCPU-minutes.", "A calculation may also rest on runs that weren't added for it."]}}